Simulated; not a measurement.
{"fragment": "CH3C(CH2)NH", "formula": "C3H6N", "face": "Cu(111)", "about": "Part of a network of reactions for the thermal atomic layer deposition of Cu on itself. The slab was cut from the crystal at rev-vdW-DF2's lattice (a = 3.608 Å), and is 6.2 Å thick, with its lowest 50% of atoms held. In rev-vdW-DF2's tests of this slab with Cl, CO and an adatom, a finer k-mesh than the energies' moved an energy of adsorption by up to 0.02 eV (1.4%), a wider cell (where the site was the same) by 0.03 eV (2.2%), and more held layers by 0.04 eV (3.0%), where the percentages are of those energies' mean size.", "method": "Plane-wave PAW DFT. rev-vdW-DF2 made the structures and vibrations, from starts that learned potentials proposed, and r²SCAN+rVV10, optB88-vdW and RPBE are single points on those structures. optB88-vdW is close kin to rev-vdW-DF2, so their agreement shows little, and RPBE has no dispersion, so it binds large fragments too weakly. A star marks what is adsorbed. Each fragment is alone in its cell on a clean face, where a film that grows is crowded and rough. Energies are electronic, with no zero-point energy unless they say so. The slab is Cu64, with its lowest 32 atoms held, in a cell of 0.90 nm² by 25 Å, with a dipole correction. Its k-mesh is 2×2 shifted for structures and 4×4 shifted for energies, which are extrapolated from a Gaussian smearing of 0.2 eV. Each energy had a search for lower electronic states. rev-vdW-DF2's also tested for a magnet, and the other methods have spin only where it found one. Free molecules and solids were relaxed in rev-vdW-DF2 too, in cells and meshes of their own, and each method has one cutoff for them and the slab. Atoms count as bonded within 1.22 times the sum of their covalent radii plus 0.1 Å, and hollows of different stacking aren't told apart. Wavenumbers are with the slab held still, so by the reduced mass the stretch of a bond to one of its atoms is too low, by up to about half where that atom is much the lighter.", "search": "The learned potential PET-MAD relaxed 112 starts, which were made by docking it at random sites. It then tried 64 changes to the lowest. Another learned potential relaxed 144 more starts. DFT relaxed 4 of the proposed structures.", "known_errors": ["Against 9 binding energies of H, O and small molecules on Ru, Rh and Ir, derived from measurements, the mean absolute error was 0.33 eV (29% of the mean size) in rev-vdW-DF2, 0.49 (43%) in r²SCAN+rVV10, 0.33 (29%) in optB88-vdW and 0.29 (25%) in RPBE. In rev-vdW-DF2, all of them were too strong. RPBE's error is mostly that of NH₃ and two alkanes, which it binds too weakly or not at all. In rev-vdW-DF2, 7 differences between them of over 0.2 eV (0.61 on average) were 25% off, and 100% had the right sign. So rev-vdW-DF2 missed our pass mark (0.2 eV and 25%, with differences under 50% off and 85% right in sign). Trends between faces are barely tested. No measured case had a halogen, a precursor or a large ligand, or was on Mo or a compound.", "A random 75 early fragments were searched again, about three times as hard and from another seed. In rev-vdW-DF2 that found a state over 0.1 eV lower (3% of a mean formation energy) in 6 of them, by at most 0.8 eV. The larger ones among them had had about 50 to 65 starts on PET-MAD, where later ones have 112."], "formation_energy_eV": {"reaction": "3 CH4(g) + NH3(g) → CH3C(CH2)NH* + 4.5 H2(g)", "rev-vdW-DF2": 2.89, "r²SCAN+rVV10": 3.0, "optB88-vdW": 2.82, "RPBE": 4.3, "range": "1.48 eV, 46% of their mean size (0.18 eV without RPBE)", "signs": "agree"}, "in_rev-vdW-DF2": {"bonded": "C to 1 Cu; N to 1 Cu", "bonds_to_the_slab_Å": {"C1–Cu(s)": [2.08], "N9–Cu(s)": [1.99]}, "own_bonds_Å": {"C1–C4": 1.43, "C4–C5": 1.5, "C4–N9": 1.33}, "bader_charge_e": -0.32, "bader_charges_e": {"C1": -0.18, "C4": 0.52, "C5": 0.01, "N9": -1.14}, "work_function_eV": {"clean": 5.02, "with_it": 4.08}, "d_band_centre_of_the_bonded_atoms_when_clean_eV": -2.44, "largest_move_of_a_slab_atom_Å": 0.16, "wavenumbers_cm-1": "46 55 104 117 127 243 287 435 512 554 643 729 833 871 971 1002 1051 1166 1338 1352 1392 1422 1434 1457 2938 2958 2998 3022 3072 3372", "poses_and_their_eV_above_it_on_the_structures_mesh": [["C to 1 Cu; N to 1 Cu", 0.0], ["C to 1 Cu; N to 1 Cu", 0.02], ["C to 1 Cu; N to 2 Cu", 0.02]], "structure_Å": "C1 0.00 0.00 2.15; H2 0.96 0.03 2.67; H3 -0.53 0.96 2.17; C4 -0.83 -1.12 2.45; C5 -0.34 -2.18 3.39; H6 0.71 -2.41 3.18; H7 -0.39 -1.81 4.43; H8 -0.93 -3.11 3.32; N9 -2.04 -1.23 1.88; H10 -2.60 -1.98 2.28; Cu(s) 0.19 -0.32 0.10; Cu(s) -2.52 -0.37 0.15"}, "run_times": ["a search for a fragment's poses with the learned potential PET-MAD (74 atoms): 311 s on 16 vCPUs (Intel Xeon).", "relaxations with a learned potential, and not DFT (74 atoms): 14 s on one shared H100.", "rev-vdW-DF2 relaxation of a slab, 5 runs (64 to 74 atoms): 33 to 572 s each on 16 vCPUs (AMD EPYC, Intel Xeon).", "rev-vdW-DF2 single point on a slab, with a search for lower electronic states, 3 runs (64 to 74 atoms): 22 to 405 s each on 16 vCPUs (AMD EPYC).", "r²SCAN+rVV10 single point on a slab, with a search for lower electronic states, 2 runs (64 to 74 atoms): 210 to 237 s each on 16 vCPUs (AMD EPYC).", "optB88-vdW single point on a slab, with a search for lower electronic states, 2 runs (64 to 74 atoms): 73 to 88 s each on 16 vCPUs (AMD EPYC, Intel Xeon).", "RPBE single point on a slab, with a search for lower electronic states, 2 runs (64 to 74 atoms): 50 to 85 s each on 16 vCPUs (AMD EPYC, Intel Xeon).", "rev-vdW-DF2 force constants of an adsorbate by finite differences in the DFT code, 2 runs (74 atoms): 591 to 1,375 s each on 16 vCPUs (AMD EPYC, Intel Xeon)."]}